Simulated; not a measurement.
{"material": "amorphous SiO₂/largely crystalline HfO₂ with an oxide layer of 50% La and 50% Th", "family": "dipole layers between amorphous silica and largely crystalline hafnia", "design": {"dopant": "Th", "codopant": "La", "share": 50}, "added_cations_1e14_per_cm2": {"La": 3.63, "Th": 3.63}, "method": "Learned potentials made this structure. NEP89 quenched the two films, and PET-MAD relaxed them, and then, with every mass set to 25 u, melted the middle of the stack at 5000 K, held it at 3200 K for 4.5 ps, cooled it to 1400 K in 9 ps and then to 100 K, and relaxed it. r²SCAN at 500 eV (PAW, Γ point, dipole correction) then relaxed it for up to 12 steps, towards 0.12 eV/Å. Atoms tagged 0 stayed where the potentials put them, and those tagged 2 moved as one body. The undoped stacks' and crystalline oxides' values were calculated beforehand in the DFT code, with the same PAW files. A threshold shift is the vacuum step of a blank, which is the same stack with a layer of HfO₂, less this stack's.", "check_against_measurements": "This method missed its check: for six elements, differences between mean shifts were 0.32 V off, where 0.25 was allowed and predicting no change gives 0.44. That supports a large change's direction, and not its size. The other quantities are unchecked. No measured shift was compared for Th.", "limits": "There is no silicon channel, gate metal or fixed charge, and the layer was put at the interface by hand. The potentials have no explicit long-range electrostatics. PET-MAD's energies favour large dipoles more than r²SCAN's do, so it probably exaggerates differences between layers. The slab's free faces can set its gap. The melt's height is fixed by an assumed volume for each oxide, which the added thickness mostly repeats.", "note": "This is one small glass. Its step scatters from glass to glass by 0.6 to 1.2 V, depending on the layer, so only the mean of many is a prediction. A state's shares are as the DFT code divides it among the atoms, and another division would give other shares.", "zero_of_the_shifts": "The blank only adds HfO₂ to HfO₂, which should shift nothing, yet its vacuum step lies 0.26 ± 0.05 V from that of the stack with no layer, for an unknown cause. So the zero of these shifts is unsure by about that much, and those from the blank were mostly more negative than the measured ones.", "threshold_shift_of_all_cells_V": {"mean": -0.472, "standard_error": 0.069, "cells": 128, "mean_from_the_stack_with_no_layer": -0.207}, "r2SCAN": {"vacuum_step_hafnia_less_silica_eV": -1.385, "slab_gap_eV": 3.502, "highest_filled_state_shares": {"O": 0.92, "Si": 0.0, "Hf": 0.03, "Th": 0.05, "La": 0.0}, "lowest_empty_state_shares": {"O": 0.44, "Si": 0.0, "Hf": 0.56, "Th": 0.0, "La": 0.0}, "threshold_shift_V": -0.29, "largest_force_left_eV_per_angstrom": 0.044, "dopants": {"La": {"effective_coordination_number": 4.5, "oxygen_bond_angstrom": 2.405, "share_of_its_oxygens_on_Si": 0.56, "share_of_its_oxygens_on_Hf": 0.44}, "Th": {"effective_coordination_number": 6.59, "oxygen_bond_angstrom": 2.376, "share_of_its_oxygens_on_Si": 0.38, "share_of_its_oxygens_on_Hf": 0.58}}, "Si_O_Si_bridges": 42, "oxygens_on_one_Si": 12, "O_O_bonds": 0}, "structure_from_the_learned_potentials": {"cell_angstrom": [10.5, 10.5, 30.0], "elements": "O O O Si O O O Si Si Si O O O O Si O O O O O O O O O O Si Si O O O Si Si O Si O O Si O O O Si Si Si O Si O O Si O O O O O O O O Si O Si O O Si Si O Si O Si Si O Si O O O Hf O O Hf O O Hf O O O Hf O O Hf Hf Hf O O Hf Hf O O O Hf Hf O O O O O O O Hf O Hf Hf Hf O O O O O O O Hf O O Hf O O Hf O Hf O O O Hf Hf O Hf O O O O O O O O Hf Hf O O Th O O O La O Th O O O O O Th La La O La O O Th O", "tags": "1001110110101101100000101001101011100010000010100111001000101100001101112212211111121222211122112122221221111212122211112211211111112121122221211111111111111111111111", "positions_angstrom": [[7.538, 1.265, 11.447], [8.244, 7.063, 5.278], [1.873, 1.411, 7.098], [1.757, 0.384, 16.039], [3.097, 6.125, 12.762], [2.459, 6.321, 10.275], [1.326, 9.439, 7.367], [5.824, 5.166, 10.634], [0.103, 3.04, 9.575], [7.905, 9.722, 8.574], [8.527, 3.529, 12.605], [9.821, 8.393, 6.557], [6.683, 9.503, 12.575], [0.897, 1.772, 16.17], [4.308, 3.884, 6.487], [1.81, 3.392, 9.618], [4.617, 4.016, 10.485], [9.495, 9.501, 8.904], [7.973, 9.884, 5.363], [5.726, 4.216, 5.764], [7.394, 2.097, 5.631], [3.8, 10.243, 7.592], [8.728, 6.352, 16.972], [7.485, 3.846, 7.68], [7.113, 5.403, 9.601], [7.238, 3.66, 6.067], [0.405, 1.994, 6.847], [4.046, 0.689, 13.724], [7.065, 8.656, 15.083], [1.698, 5.361, 7.834], [3.811, 6.346, 14.235], [2.68, 9.256, 8.214], [5.013, 6.574, 10.801], [3.406, 10.003, 11.081], [10.084, 2.252, 10.924], [7.784, 0.582, 7.693], [1.443, 4.853, 6.303], [3.001, 4.612, 5.792], [9.453, 1.367, 13.439], [8.394, 4.509, 5.289], [8.338, 4.94, 8.538], [3.43, 1.327, 7.487], [1.965, 6.646, 8.773], [0.536, 7.417, 8.83], [6.528, 10.439, 11.292], [4.382, 4.26, 8.091], [9.586, 4.338, 9.452], [0.031, 8.687, 7.959], [7.431, 8.528, 7.535], [2.551, 9.75, 9.729], [0.61, 5.278, 16.454], [4.905, 0.145, 10.992], [0.649, 3.451, 6.21], [0.347, 5.81, 5.5], [7.06, 9.704, 9.922], [4.195, 2.248, 6.4], [9.213, 5.822, 5.815], [9.158, 5.789, 7.442], [7.131, 4.058, 13.331], [9.852, 1.128, 5.967], [3.492, 8.49, 11.72], [2.468, 0.919, 13.409], [8.248, 0.815, 6.139], [3.086, 7.684, 8.154], [8.273, 8.459, 6.12], [10.147, 2.132, 8.242], [3.515, 6.895, 11.393], [3.547, 3.462, 9.342], [3.798, 1.894, 8.959], [8.888, 1.993, 12.061], [2.336, 0.43, 11.878], [6.512, 5.016, 12.118], [9.254, 1.064, 22.446], [5.33, 9.9, 23.147], [0.958, 0.762, 18.942], [4.056, 2.758, 24.344], [5.529, 6.221, 22.834], [8.692, 2.286, 19.932], [9.583, 7.917, 22.037], [2.444, 4.151, 20.584], [3.328, 0.573, 16.323], [6.059, 6.074, 16.78], [10.029, 7.848, 19.001], [2.95, 7.783, 24.09], [1.05, 4.408, 19.149], [1.162, 4.434, 22.651], [5.423, 2.687, 22.804], [7.884, 1.021, 23.982], [0.492, 6.43, 22.634], [4.289, 7.453, 19.363], [1.174, 2.478, 21.085], [7.273, 0.833, 20.404], [2.71, 4.436, 23.953], [3.511, 9.738, 24.539], [9.024, 3.879, 22.16], [3.956, 4.775, 19.452], [0.091, 2.632, 22.911], [2.232, 0.808, 20.473], [6.129, 8.169, 23.636], [6.978, 6.008, 24.331], [3.916, 4.341, 22.308], [6.444, 4.406, 22.427], [7.116, 8.215, 18.852], [8.844, 9.542, 23.944], [1.255, 8.378, 23.181], [10.398, 5.906, 18.316], [9.128, 5.859, 20.203], [7.26, 7.771, 16.865], [7.965, 4.099, 20.276], [8.105, 7.642, 23.505], [8.959, 4.293, 18.351], [9.252, 2.69, 24.464], [3.417, 9.845, 19.679], [1.579, 2.766, 24.516], [1.68, 6.192, 24.395], [1.234, 0.775, 22.976], [1.192, 9.484, 20.845], [8.397, 7.765, 20.297], [5.15, 7.198, 13.931], [8.922, 9.873, 20.34], [10.341, 9.871, 22.382], [3.983, 7.811, 22.432], [1.85, 7.008, 18.326], [5.133, 2.994, 18.783], [6.267, 0.078, 24.722], [7.53, 4.511, 16.794], [7.207, 6.941, 21.769], [6.116, 9.571, 20.997], [7.531, 5.011, 14.582], [2.475, 7.915, 19.995], [10.077, 9.765, 18.317], [9.62, 7.22, 13.79], [8.016, 4.334, 23.829], [5.302, 8.761, 17.112], [6.547, 0.959, 22.417], [9.027, 8.99, 16.717], [1.837, 6.322, 21.072], [6.777, 2.773, 24.312], [9.408, 6.067, 23.841], [3.933, 0.961, 22.468], [4.135, 6.049, 24.353], [5.264, 9.268, 19.107], [2.809, 1.157, 24.115], [3.776, 3.527, 17.292], [1.057, 9.656, 16.845], [4.511, 2.541, 15.282], [6.128, 2.908, 13.74], [8.97, 0.81, 17.754], [2.148, 2.449, 13.806], [0.133, 3.505, 14.581], [8.972, 3.074, 16.04], [4.813, 9.39, 14.977], [3.954, 4.946, 15.03], [6.205, 2.672, 20.696], [6.555, 4.477, 18.873], [6.213, 2.973, 16.871], [3.449, 2.34, 19.923], [3.802, 5.836, 17.407], [8.194, 0.604, 15.487], [7.459, 7.351, 13.175], [1.647, 10.394, 14.436], [0.362, 7.594, 15.454], [6.002, 0.662, 15.484], [2.969, 7.308, 15.285], [10.352, 2.57, 18.115], [5.967, 0.786, 18.896]]}, "structure_after_r2SCAN": {"cell_angstrom": [10.5, 10.5, 30.0], "elements": "O O O Si O O O Si Si Si O O O O Si O O O O O O O O O O Si Si O O O Si Si O Si O O Si O O O Si Si Si O Si O O Si O O O O O O O O Si O Si O O Si Si O Si O Si Si O Si O O O Hf O O Hf O O Hf O O O Hf O O Hf Hf Hf O O Hf Hf O O O Hf Hf O O O O O O O Hf O Hf Hf Hf O O O O O O O Hf O O Hf O O Hf O Hf O O O Hf Hf O Hf O O O O O O O O Hf Hf O O Th O O O La O Th O O O O O Th La La O La O O Th O", "tags": "1001110110101101100000101001101011100010000010100111001000101100001101112212211111121222211122112122221221111212122211112211211111112121122221211111111111111111111111", "positions_angstrom": [[7.598, 1.232, 11.379], [8.244, 7.063, 5.278], [1.873, 1.411, 7.098], [1.985, 0.266, 15.948], [3.189, 6.104, 12.71], [2.478, 6.33, 10.267], [1.326, 9.439, 7.367], [5.857, 5.145, 10.62], [0.131, 3.04, 9.558], [7.905, 9.722, 8.574], [8.675, 3.493, 12.47], [9.821, 8.393, 6.557], [6.64, 9.5, 12.546], [1.04, 1.595, 16.099], [4.308, 3.884, 6.487], [1.832, 3.415, 9.602], [4.639, 4.001, 10.486], [9.495, 9.501, 8.904], [7.973, 9.884, 5.363], [5.726, 4.216, 5.764], [7.394, 2.097, 5.631], [3.8, 10.243, 7.592], [8.984, 6.243, 16.832], [7.485, 3.846, 7.68], [7.131, 5.421, 9.578], [7.238, 3.66, 6.067], [0.405, 1.994, 6.847], [4.218, 0.642, 13.575], [7.319, 8.555, 14.89], [1.698, 5.361, 7.834], [4.055, 6.263, 14.11], [2.68, 9.256, 8.214], [5.055, 6.556, 10.74], [3.459, 10.005, 11.031], [10.168, 2.186, 10.867], [7.784, 0.582, 7.693], [1.443, 4.853, 6.303], [3.001, 4.612, 5.792], [9.535, 1.272, 13.347], [8.394, 4.509, 5.289], [8.338, 4.94, 8.538], [3.43, 1.327, 7.487], [1.965, 6.646, 8.773], [0.536, 7.417, 8.83], [6.545, 10.442, 11.264], [4.382, 4.26, 8.091], [9.596, 4.33, 9.44], [0.031, 8.687, 7.959], [7.431, 8.528, 7.535], [2.55, 9.734, 9.723], [0.853, 5.248, 16.199], [4.943, 0.162, 10.886], [0.649, 3.451, 6.21], [0.347, 5.81, 5.5], [7.082, 9.651, 9.925], [4.195, 2.248, 6.4], [9.213, 5.822, 5.815], [9.158, 5.789, 7.442], [7.324, 4.037, 13.244], [9.852, 1.128, 5.967], [3.567, 8.495, 11.683], [2.633, 0.88, 13.341], [8.248, 0.815, 6.139], [3.086, 7.684, 8.154], [8.273, 8.459, 6.12], [10.147, 2.132, 8.242], [3.575, 6.898, 11.349], [3.56, 3.459, 9.346], [3.798, 1.894, 8.959], [8.97, 1.931, 11.993], [2.401, 0.451, 11.81], [6.603, 4.973, 12.065], [9.499, 0.89, 22.225], [5.575, 9.726, 22.926], [1.237, 0.569, 18.763], [4.301, 2.584, 24.124], [5.774, 6.047, 22.613], [8.942, 2.191, 19.814], [9.832, 7.748, 21.841], [2.69, 4.0, 20.369], [3.546, 0.522, 16.202], [6.344, 5.972, 16.623], [10.275, 7.693, 18.802], [3.195, 7.609, 23.87], [1.341, 4.27, 18.903], [1.407, 4.26, 22.43], [5.668, 2.514, 22.583], [8.129, 0.847, 23.762], [0.737, 6.256, 22.413], [4.599, 7.31, 19.176], [1.392, 2.318, 20.84], [7.556, 0.682, 20.18], [2.955, 4.263, 23.733], [3.756, 9.564, 24.318], [9.285, 3.724, 21.967], [4.238, 4.647, 19.324], [0.336, 2.458, 22.69], [2.51, 0.641, 20.289], [6.374, 7.995, 23.415], [7.223, 5.834, 24.111], [4.161, 4.167, 22.088], [6.689, 4.232, 22.206], [7.448, 8.184, 18.626], [9.089, 9.368, 23.724], [1.5, 8.204, 22.96], [10.682, 5.789, 18.092], [9.447, 5.722, 20.079], [7.535, 7.664, 16.662], [8.219, 4.013, 20.118], [8.35, 7.468, 23.285], [9.233, 4.185, 18.213], [9.497, 2.517, 24.243], [3.714, 9.698, 19.52], [1.824, 2.593, 24.296], [1.925, 6.018, 24.174], [1.479, 0.601, 22.755], [1.478, 9.303, 20.654], [8.664, 7.618, 20.103], [5.372, 7.107, 13.715], [9.227, 9.702, 20.225], [10.586, 9.697, 22.162], [4.228, 7.637, 22.212], [2.148, 6.876, 18.216], [5.384, 2.926, 18.631], [6.512, -0.096, 24.501], [7.789, 4.418, 16.674], [7.447, 6.756, 21.539], [6.397, 9.398, 20.793], [7.809, 4.985, 14.459], [2.8, 7.769, 19.878], [10.347, 9.592, 18.127], [9.837, 7.248, 13.547], [8.261, 4.16, 23.609], [5.552, 8.588, 16.906], [6.792, 0.786, 22.197], [9.333, 8.887, 16.482], [2.122, 6.146, 20.903], [7.022, 2.599, 24.092], [9.653, 5.893, 23.621], [4.178, 0.788, 22.248], [4.38, 5.875, 24.132], [5.548, 9.144, 18.884], [3.054, 0.983, 23.894], [4.056, 3.483, 17.131], [1.365, 9.474, 16.716], [4.742, 2.461, 15.177], [6.391, 2.844, 13.688], [9.173, 0.644, 17.737], [2.32, 2.399, 13.765], [0.33, 3.464, 14.5], [9.2, 2.958, 15.951], [5.081, 9.297, 14.745], [4.244, 4.854, 14.856], [6.452, 2.502, 20.493], [6.811, 4.419, 18.741], [6.487, 2.861, 16.767], [3.696, 2.189, 19.719], [4.108, 5.817, 17.268], [8.388, 0.599, 15.433], [7.705, 7.337, 12.957], [1.854, 10.3, 14.337], [0.625, 7.567, 15.208], [6.185, 0.566, 15.347], [3.268, 7.227, 15.196], [10.587, 2.401, 18.093], [6.254, 0.617, 18.693]]}, "run_times": ["melt and quench of 2 cells with the learned potential PET-MAD, 64 runs (166 atoms): 2,621 to 6,286 s each on 4 vCPUs (AMD EPYC, Intel Xeon).", "r²SCAN relaxation, 128 runs (166 atoms): 142 to 2,035 s each on 16 vCPUs (AMD EPYC, Intel Xeon).", "HSE06 single point, 4 runs (166 atoms): 445 to 639 s each on 16 vCPUs (AMD EPYC)."]}